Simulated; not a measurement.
{"formula": "Ca4SbS2", "space_group": "Cmcm", "property": "band gap", "method": {"name": "HSE06, without phonons or spin–orbit coupling, but for the values that name the coupling", "program": "dft", "known_error": "We have no test on such magnets, and in our tests on 44 magnetic insulators of 3d metals HSE06 missed the measured gap by 0.7 eV on average."}, "notes": ["Whether the gap is direct is judged in the zone of the magnetic cell, which is twice as large as the crystal's primitive cell and folds its bands.", "That is with the moments along c, and is only an estimate, since a magnet's band edges may be other states in the two methods.", "The remaining notes are on the crystal's structure and ground state.", "r²SCAN+rVV10 can choose the wrong magnetic order, or give one to a crystal that really has none."], "values": {"band_gap_eV": 0.71, "gap_type": "indirect", "least_direct_gap_eV": 0.9, "band_gap_with_spin_orbit_eV": 0.71}, "structure": {"cell": {"a": 4.205, "b": 13.27, "c": 13.583}, "sites": [["Ca", "4a", 0, 0, 0], ["Ca", "4c", 0, 0.4371, 0.25], ["Ca", "8f", 0, 0.2676, 0.6213], ["Sb", "4c", 0, 0.11, 0.25], ["S", "8f", 0, 0.3669, 0.0559]], "relaxed_in": "r²SCAN+rVV10", "starting_structure": "a calculated one from the Alexandria database"}, "ground_state": {"method": "r²SCAN+rVV10", "program": "dft", "energy_above_hull_meV_per_atom": 75, "band_gap_eV": 0.44, "band_gap_with_spin_orbit_eV": 0.44, "magnetic_order": "antiferromagnetic"}, "notes_on_the_results": {"notes": ["Spin–orbit coupling doesn't change the gap in r²SCAN+rVV10 on this structure, and so is taken not to change HSE06's."]}, "run_times": {"this_property": ["HSE06 single point with band energies (28 atoms, 12 k-points, bands at 6 k-points, spin-polarised): 55 s on 32 vCPUs (Intel Xeon)."]}}